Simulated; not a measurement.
{"formula": "SrY3Pt8", "space_group": "P3m1", "property": "orbital make-up of the electronic states", "method": {"name": "r²SCAN, with Löwdin's projections of the states", "program": "our DFT code", "known_error": "In our tests on 61 crystals, our DFT code and VASP agreed within 0.05 eV on a centre and 1 point on a share nine times in ten, but another choice of orbitals often changes a share by 10 to 60% of itself, and typically moves a centre by 0.1 eV, or by 0.3 for an early metal's d and 0.7 for a metal's p."}, "notes": ["Our DFT code projects the states on free atoms' orbitals, made orthogonal by Löwdin's method, and our own script averages over energy, so counts and shares are approximate.", "A shell's centre is the mean energy of the middle 80% of its filled states, over all its element's atoms, and its marks are the means around their 10% and 90% points. Its count includes its share of the bonds, so a formally empty shell has one too.", "Energies are from the Fermi level, and states are counted down to −12 eV, or −17 for Y 4d. A shell may have gaps between its marks, so its centre is a mean and needn't be a level. Weight in a distant band can pull a mark far out, and the centre too.", "Densities of states are of both spins, and are converged to about 5%, except beside narrow peaks and in dips. Those at the Fermi level are averaged over about 0.1 eV, so beside a steep edge they take in its tail.", "The rest of the states lies in shells that aren't named, such as most elements' outer s, or in no orbital, as between the atoms. Most metals' empty p shells aren't projected on, so their neighbours' counts and shares take in part of that weight.", "The empty d shell of Sr is projected on for the shares, and not for the counts.", "The d shells of Sr and Y are wide enough to take in part of the neighbours' states, so their weight in the filled states and at the Fermi level can be too high.", "These states are calculated without spin–orbit coupling, which would split Pt 5d."], "structure": {"cell": {"a": 5.449, "c": 8.888}, "sites": [["Sr", "1a", 0, 0, 0], ["Y", "1a", 0, 0, 0.37], ["Y", "1b", "1/3", "2/3", 0.5024], ["Y", "1b", "1/3", "2/3", 0.8706], ["Pt", "1c", "2/3", "1/3", 0.4358], ["Pt", "1c", "2/3", "1/3", 0.9361], ["Pt", "3d", 0.4976, 0.5024, 0.1911], ["Pt", "3d", 0.8351, 0.1649, 0.6817]], "relaxed_in": "r²SCAN", "starting_structure": "a calculated one from the Alexandria database"}, "values": {"filled_shells": {"Y 4d": {"electrons_per_atom": 2.0, "centre_eV": -3.07, "lower_mark_eV": -5.8, "upper_mark_eV": -0.4}, "Pt 5d": {"electrons_per_atom": 9.0, "centre_eV": -3.47, "lower_mark_eV": -5.5, "upper_mark_eV": -1.2}}, "states_at_the_fermi_level_per_eV_per_atom": 0.57, "mean_states_per_eV_per_atom_in_ranges_from_the_fermi_level": {"−1.5 to 0 eV": 0.66, "−0.3 to 0 eV": 0.72, "0 to 0.3 eV": 0.49, "0 to 1.5 eV": 0.57}, "shares_at_the_fermi_level_percent": {"Pt 5d": 45, "Y 4d": 25, "Sr 4d": 5, "the rest": 25}, "states_at_the_fermi_level_per_eV_per_atom_of_its_element": {"Sr 4d": 0.34, "Y 4d": 0.57, "Pt 5d": 0.38}}, "ground_state": {"method": "r²SCAN", "program": "our DFT code", "energy_above_hull_meV_per_atom": 110, "magnetic_order": "none"}, "notes_on_the_results": {"notes": ["Within 1.5 eV of the Fermi level the density of states, per eV and atom and averaged over about 0.1 eV, is highest (0.94) at the lower end of that range. Within 1.5 eV of the Fermi level it is lowest (0.41) at −0.95 eV."]}, "run_times": {"this_property": ["Our DFT code, r²SCAN single point with density of states, 2 runs (12 atoms, 256 k-points, 1,568-point k-mesh for the density of states): 58 to 82 s each on 16 vCPUs (Intel Xeon).", "Of these, the runs added for the analysis of the shells (methods run: r²SCAN) used 15 vCPU-minutes.", "Of these, the runs added for the analysis of the Fermi level (methods run: r²SCAN) used 22 vCPU-minutes.", "A calculation may also rest on runs that weren't added for it."]}}